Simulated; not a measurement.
{"formula": "VMnGe", "space_group": "P-62m", "property": "altermagnetism and spin splitting", "method": {"name": "r²SCAN", "program": "dft", "known_error": "Its classing of a given order agreed with a second analysis for all 137 antiferromagnets in our tests, so it is as sure as the calculated order and structure."}, "notes": ["The remaining notes are on the crystal's structure and ground state.", "r²SCAN can give a metal moments that are too large, or that the real one lacks, and can choose the wrong order.", "r²SCAN's large moments on V or Mn made several metals' volumes over 5% too large in our tests."], "caution": "The crystal's structure or ground state is in some doubt; see the notes after the results.", "structure": {"cell": {"a": 6.731, "c": 3.259}, "sites": [["V", "3f", 0.3962, 0, 0], ["Mn", "3g", 0.7335, 0, 0.5], ["Ge", "1a", 0, 0, 0], ["Ge", "2d", "1/3", "2/3", 0.5]], "relaxed_in": "r²SCAN", "starting_structure": "a calculated one from the Alexandria database"}, "values": {"is_altermagnet": false, "largest_spin_moment_within_a_sphere_μB": 3.29}, "ground_state": {"method": "r²SCAN", "program": "dft", "energy_above_hull_meV_per_atom": 29, "magnetic_order": "antiferromagnetic", "kind_of_order_is_decided_in_this_method": false}, "notes_on_the_results": {"notes": ["In the calculated order, spins are opposed in 1/3 of the Mn–V pairs at 2.79 Å and in all at 2.86 Å. The real crystal's pattern can be another.", "It isn't an altermagnet, since a translation takes one spin's atoms to the other's, which makes the two spins' bands the same at every k-point. None of the orders that were searched is one.", "The remaining notes are on the crystal's structure and ground state.", "The magnetic order is undecided, since the lowest states are too close to rank with confidence.", "In its magnetic order, a distortion strains the crystal by up to 1.0% and shifts atoms by up to 0.08 Å, which is averaged out in the structure that is given."]}}